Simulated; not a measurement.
{"formula": "Ni4PtCu4", "space_group": "I4/mmm", "property": "magnetic moments under pressure", "method": {"name": "r²SCAN, from cells of slightly less and more volume with the shape and atoms relaxed, at 0 K", "program": "dft", "known_error": "In our tests of r²SCAN on three strongly magnetic metals, the net moment's fall with pressure was within 12% of the measured one in two of them, but three times too small in YFe₂, and in 29 crystals whose d ln m/d ln V was 1 or more, another meta-GGA found no magnetic order in half, and typically differed by a factor of two in the rest."}, "notes": ["The values leave out spin–orbit coupling."], "caution": "The crystal's structure or ground state is in some doubt; see the notes after the results.", "structure": {"cell": {"a": 7.608, "c": 3.57}, "sites": [["Ni", "8h", 0.3295, 0.3295, 0], ["Pt", "2a", 0, 0, 0], ["Cu", "8i", 0.336, 0, 0]], "relaxed_in": "r²SCAN", "starting_structure": "a calculated one from the Alexandria database"}, "values": {"log_moment_slope_with_log_volume": 4.92, "hydrostatic_bulk_modulus_GPa": 189}, "ground_state": {"method": "r²SCAN", "program": "dft", "energy_above_hull_meV_per_atom": 81, "magnetic_order": "antiferromagnetic"}, "notes_on_the_results": {"notes": ["With 2% less and more volume (steps of 0.02 in ln V), and the shape and atoms relaxed, in the same magnetic order, the pressure changes by +3.97 and −3.61 GPa, which is a bulk modulus of 189 GPa. Each 1% of volume changes a by 0.33% and c by 0.35%.", "The integral of the spin density's size, which is 0.27 μB per atom, changes by −10.83% when squeezed and by +8.83% when stretched, so d ln m/d ln V is 4.92.", "The remaining notes are on the crystal's structure and ground state.", "DFT often gives a metal weak moments that the real one lacks, so this one's may not be real.", "In its magnetic order, a distortion shifts atoms by up to 0.01 Å, which is averaged out in the structure that is given."]}, "run_times": {"this_property": ["r²SCAN relaxation in a fixed cell, 8 runs (18 atoms, 440 k-points, spin-polarised): from 95 s (1 step) to 4.5 min (4 steps) on 16 vCPUs (Intel Xeon), summing to 20 min."]}}